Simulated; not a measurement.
{"formula": "Na4CoO3", "space_group": "Cc", "property": "spontaneous polarisation and its reversal", "method": {"name": "r²SCAN+U (U = 2.3 eV on Co), by the Berry phase along a path from a relaxed non-polar structure, at 0 K", "program": "The DFT code, with our own scripts for that structure, the path, the branch and the barrier", "known_error": "In our tests on 22 ferroelectric phases, the polarisation at 0 K was typically 28% from the one measured at finite temperature and usually too high, by half or more in all five with barriers under 5 meV per atom. At worst it was 6.6 times the measured one in SrBi₂Ta₂O₉ and 3.5 times in Sn₂P₂S₆, or 1.9 and 2.3 times other published values, which we took up only after seeing those misses. No measurement tests the barrier or the field."}, "notes": ["The polarisation is the change from the reference, a non-polar structure halfway to the reversed crystal, on the one branch that the Berry phase follows over 10 points of a path from there to the crystal, which are interpolated and not relaxed. It is the charge that this route carries, and one that moves other atoms, or turns whole molecules, can give another size or the opposite sign.", "The components add as vectors along the cell's oblique axes, and so aren't projections.", "References were sought only in the cell of the crystal's magnetic order. An antipolar order that needs a larger cell wasn't tried, and could lie far lower, even below the crystal.", "The remaining notes are on the crystal's structure and ground state.", "In our tests on oxides, the gap in r²SCAN with a U missed measured ones by 0.5 eV on average, and was about as often too wide as too narrow.", "r²SCAN+U can choose the wrong magnetic order, or give one to a crystal that really has none."], "caution": "Some of these results are doubtful; see the notes after them.", "structure": {"cell": {"a": 10.946, "b": 5.72, "c": 8.093, "beta": 113.68}, "sites": [["Na", "4a", 0, 0.158, 0], ["Na", "4a", 0.1002, 0.2877, 0.7187], ["Na", "4a", 0.1764, 0.1646, 0.4034], ["Na", "4a", 0.4035, 0.1555, 0.8143], ["Co", "4a", 0.2726, 0.3536, 0.1199], ["O", "4a", 0.1048, 0.4946, 0.9773], ["O", "4a", 0.2226, 0.0508, 0.1622], ["O", "4a", 0.4365, 0.4916, 0.2094]], "relaxed_in": "r²SCAN+U (U = 2.3 eV on Co)", "starting_structure": "a measured one from the Crystallography Open Database"}, "values": {"spontaneous_polarisation_μC_per_cm2": 29.9, "switching_barrier_upper_bound_meV_per_atom": 18.6, "polar_well_depth_upper_bound_meV_per_atom": null, "ideal_switching_field_upper_bound_MV_per_cm": null, "its_components_along_the_axes_μC_per_cm2": {"a": 29.4, "c": -1.2}, "quanta_between_branches_μC_per_cm2": {"a": 75.6, "c": 55.9}, "shifts_along_the_polarisation_Å": {"Na1": 0.06, "Na2": 0.98, "Na3": 0.16, "Na4": 0.66, "Co": 0.18, "O1": 0.37, "O2": -0.51, "O3": 0.14}, "reference_band_gap_eV": 2.08, "reference_energy_above_the_crystal_meV_per_atom": null, "reference_structure": {"space_group": "C2/c", "cell": {"a": 9.979, "b": 6.075, "c": 7.985, "beta": 110.38}, "sites": [["Na", "8f", 0.0955, 0.1666, 0.4702], ["Na", "8f", 0.2459, 0.3542, 0.1519], ["Co", "4e", 0, 0.5895, 0.25], ["O", "4e", 0, 0.9066, 0.25], ["O", "8f", 0.179, 0.4846, 0.3749]]}}, "ground_state": {"method": "r²SCAN+U", "program": "dft", "energy_above_hull_meV_per_atom": 0, "magnetic_order": "antiferromagnetic"}, "notes_on_the_results": {"notes": ["Those differ slightly, which adds to the error of any difference between the runs, and can by itself fail a check.", "Relaxed with its symmetry held, the reference came out 6.7 meV per atom above the crystal. It is given with its own axes, origin and order of sites.", "The shifts of the crystal's sites run from the reference to the crystal, and are measured from the mean of the O atoms. The largest shift in any direction is 1.06 Å, of Na.", "The path has a hump, 46% of the way from the crystal to the reference. It may be far smaller or absent on a better path, and another route could be easier. Without the hump, the barrier would be the reference's own height.", "The ideal field, which is too unsure to be given as a value, came out as at most 25.3 MV/cm, from the path's steepest slope of the energy against the polarisation, with the whole crystal turning over at once. Real crystals switch at far lower fields, by moving the walls between domains, if they don't break down first.", "The path has a gap at every point that was calculated.", "Another reference, in space group C2/c, lies 99.2 meV per atom above the crystal. Its unrelaxed path's barrier is 118 meV per atom. By that route the polarisation would be 57.2 μC/cm² along [−0.6 0 −1], since other atoms end in other places, and so more or less charge is carried across the crystal.", "With a U this crystal's electrons have several states, which weren't searched again in the reference. That could therefore lie lower, so its energy, the well's depth and the field aren't given as values. Where a reference slides back into the crystal, it is relaxed again from a symmetric filling of the orbitals, which can leave it tens of meV per atom too high.", "The remaining notes are on the crystal's structure and ground state.", "The crystal's relaxation moved far from the starting structure."]}, "run_times": {"this_property": ["r²SCAN+U relaxation, 7 runs (32 atoms, spin-polarised): from 14 s (18 k-points, 2 steps) to 92 s (24 k-points, 8 steps) on 16 vCPUs, summing to 5.0 min.", "r²SCAN+U single point, 2 runs (32 atoms, spin-polarised): 57 s (90 k-points) and 67 s (96 k-points) on 16 vCPUs (Intel Xeon).", "r²SCAN+U single point with band energies, 4 runs (32 atoms, spin-polarised): from 52 s (96 k-points, bands at 15 k-points) to 1.7 min (90 k-points, bands at 34 k-points) on 16 vCPUs, summing to 5.0 min.", "r²SCAN+U single point with Berry-phase polarisation, 17 runs (32 atoms, 60 k-points, spin-polarised): 2.8 to 9.4 min each on 16 vCPUs, summing to 93 min.", "r²SCAN+U single point with Berry-phase polarisation, 8 runs (32 atoms, 60 k-points, spin-polarised): 20 to 81 s each on 16 vCPUs, summing to 6.2 min.", "Together these used 30 vCPU-hours."]}}